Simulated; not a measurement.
{"formula": "NaAgSn2I6", "space_group": "R3", "property": "electric field gradients and quadrupole couplings", "method": {"name": "r²SCAN+rVV10", "program": "dft", "known_error": "In our tests on 74 crystals, 83 quadrupole couplings of various elements lay typically 10% from the measured ones, and within 25% four times in five, though small ones can be far off."}, "notes": ["The gradients are for atoms at rest. Vzz is the tensor's principal value of largest size. A coupling is the size of eQVzz/h, for the isotope's tabulated quadrupole moment Q (Stone, IAEA, INDC(NDS)-0833, 2021). A site's number counts its element's sites in the structure's order.", "Spin–orbit coupling is left out, which can move the gradients at and beside Sn and I. In our tests it moved some heavy elements' by next to nothing, and Bi's in Bi₂Se₃ by over half.", "The remaining notes are on the crystal's structure and ground state.", "r²SCAN+rVV10 puts Cu's and Ag's filled d levels too high, so such a compound's gap is typically 1 to 2 eV too narrow, and can close.", "With spin–orbit coupling a gap in r²SCAN+rVV10 is usually too narrow, so it needn't be nearer the real one than the gap without."], "caution": "Some of these results are doubtful; see the notes after them.", "values": {"sites": {"Na": {"Vzz_1e21_V_per_m2": 0.021, "asymmetry": 0.0, "isotope": "23Na", "quadrupole_coupling_size_MHz": 0.052, "highest_NQR_line_MHz": 0.026}, "Ag": {"Vzz_1e21_V_per_m2": -0.09, "asymmetry": 0.0}, "Sn1": {"Vzz_1e21_V_per_m2": 0.7, "asymmetry": 0.0}, "Sn2": {"Vzz_1e21_V_per_m2": 0.72, "asymmetry": 0.0}, "I1": {"Vzz_1e21_V_per_m2": 25.2, "asymmetry": 0.55, "Vzz_axis": "at 81° to its shortest bond (to Ag)", "isotope": "127I", "quadrupole_coupling_size_MHz": 420, "highest_NQR_line_MHz": 119}, "I2": {"Vzz_1e21_V_per_m2": -25.1, "asymmetry": 0.96, "Vzz_axis": "at 84° to its shortest bond (to Ag)", "isotope": "127I", "quadrupole_coupling_size_MHz": 418, "highest_NQR_line_MHz": 111}}}, "structure": {"cell": {"a": 7.742, "c": 21.709}, "sites": [["Na", "3a", 0, 0, 0], ["Ag", "3a", 0, 0, 0.5018], ["Sn", "3a", 0, 0, 0.1799], ["Sn", "3a", 0, 0, 0.6816], ["I", "9b", 0.0062, 0.6878, 0.5886], ["I", "9b", -0.0012, 0.3478, 0.7581]], "relaxed_in": "r²SCAN+rVV10", "starting_structure": "a calculated one from the Alexandria database"}, "ground_state": {"method": "r²SCAN+rVV10", "program": "dft", "energy_above_hull_meV_per_atom": 35, "magnetic_order": "none"}, "notes_on_the_results": {"notes": ["By Löwdin's projections, I1's p orbital along the axis of Vzz holds 1.63 electrons, and the two across it 1.87 each on average; I2's p orbital along the axis of Vzz holds 1.91 electrons, and the two across it 1.72 each on average. These counts move charge from anions to cations, so they compare only between sites with like neighbours, and to about 0.03 electron. In our tests such counts followed large changes of a gradient, but not always those of about 10%.", "Where the asymmetry is near 1, Vzz's sign and axis say little."]}, "run_times": {"this_property": ["r²SCAN+rVV10 single point with electric field gradients (10 atoms, 100 k-points): 85 s on 4 vCPUs (Intel Xeon).", "r²SCAN+rVV10 single point (10 atoms, 100 k-points): 1.8 min on 4 vCPUs (Intel Xeon).", "Together these used 13 vCPU-minutes."]}}